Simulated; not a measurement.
{"formula": "ZnGaAsS", "space_group": "R3m", "property": "surface energy and band edges", "of": {"face": "(1 1 -2 0)", "termination": "ZnGaAsS, with ZnGaAsS at 1.96 Å beneath it as cut"}, "method": {"name": "r²SCAN on a slab, with HSE06 for the band edges that are marked so", "program": "dft", "known_error": "In our tests on ten faces, ionisation energies were on average 0.4 eV off in HSE06 and 0.8 in r²SCAN, and up to 1.1 and 1.7 too low (MgO), and seven faces' affinities 0.3 and 0.4 eV off on average, and up to 0.9 and 1.2; the surface energy is untested."}, "notes": ["The cut breaks 4.6 Ga–As (2.41 Å) and 4.6 Zn–S (2.40 Å) bonds per nm², for the two new faces together.", "The slab is bare and stoichiometric. A learned potential (PET-OMat) chose its cut and starting positions, from which r²SCAN relaxed it, with its middle held. A reconstruction may have been missed.", "The remaining notes are on the crystal's structure and ground state.", "The gap in r²SCAN is typically 20 to 30% too narrow, by our tests."], "structure": {"cell": {"a": 3.922, "c": 19.163}, "sites": [["Zn", "3a", 0, 0, 0], ["Ga", "3a", 0, 0, 0.4974], ["As", "3a", 0, 0, 0.8732], ["S", "3a", 0, 0, 0.3748]], "relaxed_in": "r²SCAN", "starting_structure": "a calculated one, made by putting other elements into a structure from the Materials Project or the Crystallography Open Database and relaxing it with the learned potential PET-OMat", "slab": {"atoms": 40, "thickness_A": 19.6, "surface_cell": {"a": 6.78, "b": 6.79, "gamma": 109.5}}}, "values": {"surface_energy_J_per_m2": 0.59, "ionisation_energy_eV": 5.32, "electron_affinity_eV": 3.83, "ionisation_energy_hse06_eV": 5.53, "electron_affinity_hse06_eV": 3.61, "gap_at_face_eV": 1.49, "tensile_surface_stress_averaged_over_directions_N_per_m": 0.4, "outer_atoms_move_out_from_slab_middle_A": {"As": 0.35, "Ga": -0.41, "S": -0.06, "Zn": -0.51}}, "ground_state": {"method": "r²SCAN", "program": "dft", "energy_above_hull_meV_per_atom": 40, "magnetic_order": "none"}, "run_times": {"this_property": ["The learned potential PET-OMat, first guess at the structure, which DFT may not use (4 atoms): 10 s on 4 vCPUs (Intel Xeon).", "The learned potential PET-OMat, screening and relaxations of candidate slabs, 5 runs (at most 128 atoms): from 26 s (1 face) to 2.0 min (12 faces) on 16 vCPUs (AMD EPYC), summing to 4.9 min.", "r²SCAN relaxation in a fixed cell (28 atoms, 9 k-points, cell with vacuum, 4 steps): 1.9 min on 4 vCPUs (Intel Xeon Platinum 8259CL).", "r²SCAN relaxation in a fixed cell (40 atoms, 9 k-points, cell with vacuum, 5 steps): 34 s on 16 vCPUs (AMD EPYC).", "r²SCAN single point, 10 runs: from 5 s (4 atoms, 117 k-points) to 94 s (28 atoms, 18 k-points, cell with vacuum) on 4 vCPUs, summing to 5.8 min.", "r²SCAN single point, 10 runs: from 15 s (40 atoms, 9 k-points, cell with vacuum) to 2.1 min (56 atoms, 56 k-points, cell with vacuum) on 16 vCPUs (AMD EPYC), summing to 9.6 min.", "r²SCAN single point with band energies (40 atoms, 9 k-points, bands at 20 k-points, cell with vacuum): 38 s on 16 vCPUs (AMD EPYC).", "r²SCAN single point with band energies, 2 runs (4 atoms, bands at 1 k-point): 5 s (108 k-points) and 6 s (196 k-points) on 4 vCPUs (AMD EPYC).", "HSE06 single point with band energies (4 atoms, 196 k-points, bands at 1 k-point): 9 s on 16 vCPUs (AMD EPYC).", "HSE06 single point (28 atoms, 4 k-points, cell with vacuum): 28 s on 16 vCPUs (AMD EPYC).", "Together these used 4.9 vCPU-hours.", "These runs were for 6 cuts of its faces together."]}}